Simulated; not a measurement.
{"formula": "Cu4SiP8", "space_group": "I4_1/a", "property": "self-trapping of a carrier as a small polaron", "of": {"carrier": "electron"}, "method": {"name": "r²SCAN supercell at one k-point, searched from several distortions in PBEsol, with the carrier's self-interaction avoided by taking its energy from an orbital of the distorted, neutral cell and its forces from a run with a twentieth of it", "program": "VASP 6.6.1, with our DFT code for the permittivities", "known_error": "In 34 cases in oxides and halides, of which only three were free holes, it agreed with measurement on whether a carrier traps itself."}, "notes": ["A starting distortion around a single atom was calculated for Cu, and for no other element.", "The remaining notes are on the crystal's structure and ground state.", "The gap in r²SCAN is typically 20 to 30% too narrow, by our tests."], "values": {"trapping_energy_eV": 0.0}, "structure": {"origin_choice": 2, "cell": {"a": 12.182, "c": 5.7}, "sites": [["Cu", "16f", 0.0121, 0.0481, 0.6893], ["Si", "4a", 0, 0.25, 0.125], ["P", "16f", 0.0886, 0.1356, 0.3715], ["P", "16f", 0.1536, 0.4776, 0.1041]], "relaxed_in": "r²SCAN", "starting_structure": "a calculated one from the Materials Project"}, "ground_state": {"method": "r²SCAN", "program": "our DFT code", "energy_above_hull_meV_per_atom": 8, "magnetic_order": "none"}, "notes_on_the_results": {"notes": ["The supercell has 78 atoms, and its images lie 12.1 Å apart. In that cell, at one mean-value k-point, away from Γ, VASP relaxed three starting distortions with PBEsol, in which none bound the electron, and then the likeliest of them with r²SCAN. In r²SCAN, at that k-point, the undistorted cell's lowest empty orbital is 58% on P and 38% on Cu, counting only what lies within spheres about the atoms, which would miss much of it if it is s-like.", "No self-trapped electron was found. From the likeliest starting structure it spread too far to count as localised in both functionals, even when the forces that it exerts on the atoms were artificially increased. So the trapping energy is given as 0. A large polaron, wider than the cell, isn't ruled out."]}, "run_times": {"this_property": ["Our DFT code, r²SCAN single point (26 atoms, 24 k-points): 16 s on 4 vCPUs (AMD EPYC).", "Our DFT code, r²SCAN DFPT Γ-point phonons, permittivity and Born charges with their ground state (26 atoms, 45 k-points, further k-points of its own for the field's response): 1.7 min on 16 vCPUs (AMD EPYC).", "pydefect, finite-size charge corrections: 3 s on 4 vCPUs (AMD EPYC)."]}}